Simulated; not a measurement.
{"formula": "Al7BN8", "space_group": "Cm", "property": "a dopant's or impurity's charge states, levels and formation energy", "of": {"defect": "In on Al's site", "site": ["Al", "4b", 0.3422, 0.2447, 0.1726]}, "series": ["Guests on Al's site in Al7BN8 (Cm)", "In on Al's site in different crystals"], "results": {"r²SCAN": {"method": {"name": "r²SCAN supercell at one k-point, searched from several starting structures in PBEsol, corrected for its size, and set against HSE06's band edges, with the energies of the states that are stable or nearly so from a larger supercell of 240 atoms", "program": "VASP 6.6.1 for the supercells and the alignment of the band edges, and our DFT code for the host's permittivities, gap in HSE06 and competing phases, with our own scripts for the search, the relaxations and the size correction", "known_error": "As it's run here, against 16 measured levels of s and p elements on a site (12 in Si or Ge), this method was 0.09 eV off on average, or 7% of the gap (34% at worst), where guessing mid-gap is 31% off. That passed our mark. It gave no value for 2 more. The tests of the method as it's run here weren't blind: the calculation, and our rules for which values count, were refined after results on those cases had been seen, though nothing was fitted to them. Formation energies were checked only for 8 interstitial 3d metals in Si, and were 0.43 eV (16%) from measured ones on average, and mostly too low.", "formation_energies": "They are VASP's, all lowered by 0.07 eV, which is our DFT code's difference from it on single points at a charge of 0, each with its own elements. That is because VASP's PAW files here are lighter."}, "values": {"host_band_gap_in_HSE06_eV": 5.08, "stable_charges": [2, 0, -1, -2], "further_charges_may_be_stable": true, "transition_levels": [{"charges": "+2/0", "above_valence_band_eV": 0.34, "below_conduction_band_eV": 4.75}, {"charges": "0/-1", "above_valence_band_eV": 4.76, "below_conduction_band_eV": 0.32}, {"charges": "-1/-2", "above_valence_band_eV": 4.92, "below_conduction_band_eV": 0.16}], "formation_energy_with_fermi_level_at_valence_band_top_eV": {"+2": 0.72, "0": 1.4, "-1": 6.16, "-2": 11.08}, "formation_energy_with_fermi_level_in_mid_gap_eV": 1.4, "growth_for_these_energies": {"favours_the_defect": "most", "chemical_potentials_from_elements_at_0_K_eV": {"In": 0.0, "Al": -2.23}, "in_equilibrium_with": ["the phases into which the crystal would decompose, in its place", "elemental In", "N₂ gas at 1000 K and 1 bar", "solid AlN from the Materials Project"]}, "unpaired_electrons": {"+2": 0, "0": 0, "-1": 1, "-2": 0}, "capture_of_a_carrier": {"charge_before": -1, "captures": "hole", "zero_phonon_line_eV": 4.76, "relaxation_energy_eV": 1.16, "mean_phonon_energy_meV": 78, "huang_rhys_factor": 14.9, "classical_barrier_to_nonradiative_capture_eV": 2.78, "emission_peak_if_radiative_eV": 3.6, "emission_width_at_300_K_eV": 0.75}}, "bader_charges": {"method": "Bader's partition of r²SCAN's density in our DFT code, on VASP's structures and spins, in units of e. They are usually much smaller than formal charges.", "by_the_cell's_charge": {"+2": {"guest": 1.57, "atom_that_it_replaces": 2.5, "nearest_neighbours": [{"element": "N", "count": 4, "mean_charge": -1.87, "in_the_perfect_crystal": -2.45}]}, "0": {"guest": 1.54, "atom_that_it_replaces": 2.5, "nearest_neighbours": [{"element": "N", "count": 4, "mean_charge": -2.24, "in_the_perfect_crystal": -2.45}]}, "−1": {"guest": 1.23, "atom_that_it_replaces": 2.5, "nearest_neighbours": [{"element": "N", "count": 4, "mean_charge": -2.29, "in_the_perfect_crystal": -2.45}]}, "−2": {"guest": 0.71, "atom_that_it_replaces": 2.5, "nearest_neighbours": [{"element": "N", "count": 4, "mean_charge": -2.31, "in_the_perfect_crystal": -2.45}]}}}, "second_code": {"method": "Our DFT code repeated the stable states in r²SCAN as single points on VASP's structures and spins, with its own PAW files and its own energies of the elements. It then searched each for a lower electronic state, with the spin free and the atoms held. The structures, the band edges, any change in a larger supercell and any hydrogen-like estimate are taken from the first calculation, so those aren't checked.", "levels_above_valence_band": {"(+2/0)": {"VASP_eV": 0.34, "dft_eV": 0.36, "difference_as_percent_of_the_gap": 0.4}, "(0/−1)": {"VASP_eV": 4.76, "dft_eV": 4.75, "difference_as_percent_of_the_gap": -0.2}, "(−1/−2)": {"VASP_eV": 4.92, "dft_eV": 4.91, "difference_as_percent_of_the_gap": -0.3}}, "formation_energy_from_the_elements_in_mid_gap": {"VASP_eV": 3.7, "dft_eV": 3.62, "difference_as_percent": -1.9}, "search_by_charge": {"+2": "It found no state more than 0.05 eV lower.", "0": "It found no state more than 0.05 eV lower.", "−1": "It found no state more than 0.05 eV lower.", "−2": "It found no state more than 0.05 eV lower."}}, "g0w0": {"method": "Our DFT code ran G₀W₀ from r²SCAN, without spin–orbit coupling, on the host's own cell, with a k-mesh of 3×3×3, and on the defect's closed shells, with the supercell's 96 sites and one k-point. A closed shell's quasiparticle gives the level with the atoms held, and our own code corrects that for the cell's size, taking its charge as a point. VASP's energy of the relaxation that follows is added where an electron leaves, and subtracted where one arrives. A level that takes several electrons at once is the mean of its steps. These levels weren't converged in the cell's size or checked against measurements, and a d or f level can depend strongly on the functional from which G₀W₀ starts.", "host's_gap_eV": 5.84, "levels": {"(0/−1)": {"r²SCAN's_level_as_percent_of_HSE06's_gap": 94, "G₀W₀'s_level_above_its_valence_band_eV": 5.26, "as_percent_of_its_gap": 90, "steps": [{"from_charge": 0, "to_charge": -1, "G₀W₀'s_level_with_the_atoms_held_eV": 6.22, "r²SCAN's_relaxation_energy_eV": 0.95}]}, "(−1/−2)": {"r²SCAN's_level_as_percent_of_HSE06's_gap": 97, "G₀W₀'s_level_above_its_valence_band_eV": 5.15, "as_percent_of_its_gap": 88, "steps": [{"from_charge": -2, "to_charge": -1, "G₀W₀'s_level_with_the_atoms_held_eV": 4.19, "r²SCAN's_relaxation_energy_eV": 0.92, "change_in_a_larger_supercell_eV": 0.04}]}}}}, "HSE06": {"method": {"name": "HSE06 supercell at one k-point, with the atoms relaxed from where r²SCAN left them after a search in PBEsol, and corrected for its size, with r²SCAN's changes of energy in a larger supercell of 240 atoms", "program": "Our DFT code, after the semilocal runs in VASP 6.6.1, with our own scripts for the search, the relaxations and the size correction", "known_error": "As it's run here, against 18 measured levels of s and p elements on a site (13 in Si or Ge), this method was 0.08 eV off on average, or 9% of the gap (36% at worst), and mostly too high, where guessing mid-gap is 32% off. That passed our mark. The tests of the method as it's run here weren't blind: the calculation, and our rules for which values count, were refined after results on those cases had been seen, though nothing was fitted to them."}, "values": {"host_band_gap_eV": 5.04, "stable_charges": [3, 2, 0, -1, -2], "transition_levels": [{"charges": "+3/+2", "above_valence_band_eV": 0.14, "below_conduction_band_eV": 4.9}, {"charges": "+2/0", "above_valence_band_eV": 0.35, "below_conduction_band_eV": 4.69}, {"charges": "0/-1", "above_valence_band_eV": 4.68, "below_conduction_band_eV": 0.36}, {"charges": "-1/-2", "above_valence_band_eV": 4.76, "below_conduction_band_eV": 0.29}]}}, "DD-RSH-CAM": {"method": {"name": "DD-RSH-CAM supercell at one k-point, with the atoms relaxed from where r²SCAN left them after a search in PBEsol, and corrected for its size, with r²SCAN's changes of energy in a larger supercell of 240 atoms", "program": "Our DFT code, after the semilocal runs in VASP 6.6.1, with our own scripts for the search, the relaxations and the size correction", "known_error": "As it's run here, against 16 measured levels of s and p elements on a site (13 in Si or Ge), this method was 0.10 eV off on average, or 10% of the gap (42% at worst), and mostly too high, where guessing mid-gap is 31% off. That passed our mark. It gave no value for 2 more. The tests of the method as it's run here weren't blind: the calculation, and our rules for which values count, were refined after results on those cases had been seen, though nothing was fitted to them."}, "values": {"host_band_gap_eV": 5.89, "stable_charges": [4, 3, 2, 0, -1, -2], "transition_levels": [{"charges": "+4/+3", "above_valence_band_eV": 0.12, "below_conduction_band_eV": 5.78}, {"charges": "+3/+2", "above_valence_band_eV": 0.75, "below_conduction_band_eV": 5.15}, {"charges": "+2/0", "above_valence_band_eV": 1.0, "below_conduction_band_eV": 4.89}, {"charges": "0/-1", "above_valence_band_eV": 5.26, "below_conduction_band_eV": 0.64}, {"charges": "-1/-2", "above_valence_band_eV": 5.36, "below_conduction_band_eV": 0.53}], "capture_of_a_carrier": {"charge_before": 3, "captures": "electron", "zero_phonon_line_eV": 5.15, "relaxation_energy_eV": 1.1, "mean_phonon_energy_meV": 88, "huang_rhys_factor": 12.5, "classical_barrier_to_nonradiative_capture_eV": 3.74, "emission_peak_if_radiative_eV": 4.05, "emission_width_at_300_K_eV": 0.76}}}}, "agreement": "The functionals r²SCAN, HSE06 and DD-RSH-CAM agree that this defect can turn positive (a donor level) or negative (an acceptor level), but not on its charges: in r²SCAN it is stable at a charge of +2, 0, −1 and −2; in HSE06 at +3, +2, 0, −1 and −2; in DD-RSH-CAM at +4, +3, +2, 0, −1 and −2. A level counts here however deep it is, and needn't dope the crystal. In r²SCAN a state at a disputed charge isn't counted, so that difference may not be real. Further charges may be stable in r²SCAN. Of the levels that can be compared, (+2/0) differs most: r²SCAN, HSE06 and DD-RSH-CAM put it 7%, 7% and 17% of the way up their gaps, and differ by 10% of the gap. These results aren't independent: the hybrids start from r²SCAN's structures and spins, or from each other's, and try no other charge, and r²SCAN takes HSE06's band edges.", "formation_energy_from_the_elements_in_mid_gap": {"about": "The guest comes from its element at 0 K, and any atom that it replaces returns to its own, so no compound limits their chemical potentials. The Fermi level is in the middle of HSE06's gap, and each method has its own lowest charge there. The elements have r²SCAN's structures and magnetic orders in each method, but for weak moments and moves worth under 0.05 eV, and any change that r²SCAN found in a larger supercell is added in each. Unless it's noted otherwise, the r²SCAN and rev-vdW-DF2 values are VASP's, shifted by our DFT code's difference from it on single points in r²SCAN. The HSE06 value comes from the same code and supercells as its levels, with no dispersion forces. The rev-vdW-DF2 value comes from single points in VASP on r²SCAN's structures and spins, at each charge within 0.5 eV of the lowest in r²SCAN. HSE06's and rev-vdW-DF2's formation energies haven't been checked against measurements.", "r²SCAN": {"program": "VASP, shifted towards our DFT code", "charge": 0, "energy_eV": 3.62}, "HSE06": {"program": "our DFT code", "charge": 0, "energy_eV": 3.66, "by_charge_with_fermi_level_at_valence_band_top_eV": {"+3": 2.82, "+2": 2.96, "0": 3.66, "−1": 8.35, "−2": 13.11}}, "rev-vdW-DF2": {"program": "VASP, shifted towards our DFT code", "charge": 0, "energy_eV": 3.74}, "agreement": {"on_the_sign": "they agree", "spread_eV": 0.12, "spread_as_percent_of_the_mean_size": 3}}, "explaining_quantities": {"about": "These are for the first supercell, and the charges that came out stable, except those whose energy is only an estimate. Each functional relaxes from the last one's structure, and stops once it's predicted to gain under 8 meV more (16 in r²SCAN, after its first step), so distances may be a few hundredths of an Å off its own minimum, or still the last one's. One k-point can split bonds that should be equal, by as much as 6% for a soft centre in a narrow gap, and so a splitting of that size doesn't show a real distortion. A guest's move off its site may be false too. Orbitals are Kohn–Sham ones at the supercell's one k-point, which misses the band edges, and count from that functional's own valence-band top with no correction for the cell's charge, so they aren't transition levels. The nearest atoms needn't all be bonded.", "host_band_edges_on_r²SCAN's_structure_with_the_mean_potentials_aligned": {"r²SCAN": {"valence_band_top_eV": 0.0, "conduction_band_bottom_eV": 4.35}, "HSE06": {"valence_band_top_eV": -0.65, "conduction_band_bottom_eV": 4.43}}, "host_static_permittivity_in_r²SCAN_principal_values": [8.9, 9.5, 9.6], "r²SCAN": {"moments_and_shares": "within VASP's atomic spheres", "nearest_atoms_of_the_replaced_atom_Å": {"N": [1.85, 1.88, 1.93, 1.93]}, "by_charge": {"+2": {"nearest_atoms_Å": {"N": [2.01, 2.04, 2.06, 2.08]}, "guest_off_its_site_Å": 0.32, "largest_move_of_a_host_atom_Å": 1.16, "the_cell's_moment_μB": 0, "highest_filled_orbital": {"eV": 0.31, "percent_on_the_guest": 12}, "lowest_empty_orbital": {"eV": 4.1, "percent_on_the_guest": 6}}, "0": {"nearest_atoms_Å": {"N": [2.07, 2.11, 2.11, 2.12]}, "guest_off_its_site_Å": 0.04, "largest_move_of_a_host_atom_Å": 0.22, "the_cell's_moment_μB": 0, "highest_filled_orbital": {"eV": -0.1, "percent_on_the_guest": 3}, "lowest_empty_orbital": {"eV": 4.72, "percent_on_the_guest": 12}}, "-1": {"nearest_atoms_Å": {"N": [2.11, 2.14, 2.15, 2.16]}, "guest_off_its_site_Å": 0.15, "largest_move_of_a_host_atom_Å": 0.31, "the_cell's_moment_μB": 1, "moment_on_the_guest_μB": 0.07, "highest_filled_orbital": {"eV": 3.18, "percent_on_the_guest": 16}, "lowest_empty_orbital": {"eV": 4.44, "percent_on_the_guest": 18}}, "-2": {"nearest_atoms_Å": {"N": [2.13, 2.15, 2.16, 2.18]}, "guest_off_its_site_Å": 0.22, "largest_move_of_a_host_atom_Å": 0.38, "the_cell's_moment_μB": 0, "highest_filled_orbital": {"eV": 3.15, "percent_on_the_guest": 15}, "lowest_empty_orbital": {"eV": 5.03, "percent_on_the_guest": 10}}}}, "HSE06": {"moments_and_shares": "Hirshfeld's and Voronoi's, in our DFT code", "nearest_atoms_of_the_replaced_atom_Å": {"N": [1.85, 1.88, 1.93, 1.93]}, "by_charge": {"+3": {"nearest_atoms_Å": {"N": [1.99, 2.02, 2.08, 2.23]}, "guest_off_its_site_Å": 0.47, "largest_move_of_a_host_atom_Å": 1.23, "the_cell's_moment_μB": 1, "moment_on_the_guest_μB": 0.08, "highest_filled_orbital": {"eV": -0.29, "percent_on_the_guest": 3}, "lowest_empty_orbital": {"eV": 1.91, "percent_on_the_guest": 10}}, "+2": {"nearest_atoms_Å": {"N": [2.0, 2.04, 2.06, 2.07]}, "guest_off_its_site_Å": 0.29, "largest_move_of_a_host_atom_Å": 1.17, "the_cell's_moment_μB": 0, "highest_filled_orbital": {"eV": 0.27, "percent_on_the_guest": 7}, "lowest_empty_orbital": {"eV": 4.96, "percent_on_the_guest": 3}}, "0": {"nearest_atoms_Å": {"N": [2.04, 2.09, 2.11, 2.12]}, "guest_off_its_site_Å": 0.03, "largest_move_of_a_host_atom_Å": 0.2, "the_cell's_moment_μB": 0, "highest_filled_orbital": {"eV": -0.11, "percent_on_the_guest": 1}, "lowest_empty_orbital": {"eV": 5.48, "percent_on_the_guest": 6}}, "-1": {"nearest_atoms_Å": {"N": [2.09, 2.12, 2.14, 2.15]}, "guest_off_its_site_Å": 0.14, "largest_move_of_a_host_atom_Å": 0.3, "the_cell's_moment_μB": 1, "moment_on_the_guest_μB": 0.15, "highest_filled_orbital": {"eV": 3.54, "percent_on_the_guest": 14}, "lowest_empty_orbital": {"eV": 5.22, "percent_on_the_guest": 12}}, "-2": {"nearest_atoms_Å": {"N": [2.13, 2.14, 2.16, 2.18]}, "guest_off_its_site_Å": 0.23, "largest_move_of_a_host_atom_Å": 0.38, "the_cell's_moment_μB": 0, "highest_filled_orbital": {"eV": 3.35, "percent_on_the_guest": 12}, "lowest_empty_orbital": {"eV": 5.75, "percent_on_the_guest": 3}}}}, "DD-RSH-CAM": {"moments_and_shares": "Hirshfeld's and Voronoi's, in our DFT code", "nearest_atoms_of_the_replaced_atom_Å": {"N": [1.85, 1.88, 1.93, 1.93]}, "by_charge": {"+4": {"nearest_atoms_Å": {"N": [2.03, 2.07, 2.09, 2.6]}, "guest_off_its_site_Å": 0.08, "largest_move_of_a_host_atom_Å": 1.56, "the_cell's_moment_μB": 0, "highest_filled_orbital": {"eV": -0.12, "percent_on_the_guest": 1}, "lowest_empty_orbital": {"eV": 2.89, "percent_on_the_guest": 1}}, "+3": {"nearest_atoms_Å": {"N": [2.0, 2.03, 2.08, 2.25]}, "guest_off_its_site_Å": 0.47, "largest_move_of_a_host_atom_Å": 1.23, "the_cell's_moment_μB": 1, "moment_on_the_guest_μB": 0.07, "highest_filled_orbital": {"eV": -0.34, "percent_on_the_guest": 1}, "lowest_empty_orbital": {"eV": 3.06, "percent_on_the_guest": 12}}, "+2": {"nearest_atoms_Å": {"N": [2.0, 2.04, 2.06, 2.07]}, "guest_off_its_site_Å": 0.27, "largest_move_of_a_host_atom_Å": 1.17, "the_cell's_moment_μB": 0, "highest_filled_orbital": {"eV": 0.29, "percent_on_the_guest": 7}, "lowest_empty_orbital": {"eV": 5.91, "percent_on_the_guest": 4}}, "0": {"nearest_atoms_Å": {"N": [2.06, 2.1, 2.11, 2.12]}, "guest_off_its_site_Å": 0.03, "largest_move_of_a_host_atom_Å": 0.21, "the_cell's_moment_μB": 0, "highest_filled_orbital": {"eV": -0.11, "percent_on_the_guest": 1}, "lowest_empty_orbital": {"eV": 6.37, "percent_on_the_guest": 7}}, "-1": {"nearest_atoms_Å": {"N": [2.1, 2.13, 2.14, 2.16]}, "guest_off_its_site_Å": 0.15, "largest_move_of_a_host_atom_Å": 0.31, "the_cell's_moment_μB": 1, "moment_on_the_guest_μB": 0.15, "highest_filled_orbital": {"eV": 3.68, "percent_on_the_guest": 14}, "lowest_empty_orbital": {"eV": 6.13, "percent_on_the_guest": 12}}, "-2": {"nearest_atoms_Å": {"N": [2.14, 2.15, 2.16, 2.18]}, "guest_off_its_site_Å": 0.22, "largest_move_of_a_host_atom_Å": 0.38, "the_cell's_moment_μB": 0, "highest_filled_orbital": {"eV": 3.55, "percent_on_the_guest": 12}, "lowest_empty_orbital": {"eV": 6.66, "percent_on_the_guest": 3}}}}}, "structure": {"host": {"relaxed_in": "r²SCAN", "relaxed_by": "our DFT code", "cell": {"a": 9.766, "b": 6.092, "c": 7.183, "beta": 132.7}, "sites": [["Al", "2a", 0, 0, 0], ["Al", "2a", 0.0951, 0, 0.6771], ["Al", "2a", 0.5158, 0, 0.004], ["Al", "4b", 0.2637, 0.2519, 0.5113], ["Al", "4b", 0.3422, 0.2447, 0.1726], ["B", "2a", 0.5887, 0, 0.6741], ["N", "2a", 0.3234, 0, 0.0039], ["N", "2a", 0.4203, 0, 0.671], ["N", "2a", 0.7938, 0, 0.9766], ["N", "2a", 0.9055, 0, 0.6749], ["N", "4b", 0.0727, 0.2707, 0.5221], ["N", "4b", 0.1504, 0.2458, 0.1743]], "starting_structure": "an ordered model of a disordered alloy, made by putting other elements into a structure from the Materials Project or the Crystallography Open Database and relaxing it with the learned potential PET-OMat"}, "defect_in_r²SCAN": {"supercell_vectors_Å": [[9.766, 0.0, 0.005], [4.883, -9.137, 0.003], [-0.018, 0.0, -10.558]], "the_16_nearest_atoms_from_the_guest_by_charge_Å": {"+2": [["N", 0.91, -1.42, -1.1], ["N", -2.02, 0.25, -0.07], ["N", 1.12, 1.15, 1.29], ["N", 0.96, 1.85, -0.16], ["Al", 0.16, -2.81, -0.13], ["Al", -2.42, -1.29, -1.04], ["Al", -2.32, 0.34, 1.76], ["Al", 0.14, -1.26, -2.76], ["Al", -2.22, 1.85, -1.0], ["Al", 2.78, -1.24, -0.99], ["N", -1.71, -2.72, -0.09], ["N", -1.48, -1.25, 2.56], ["B", -0.04, -1.65, 2.78], ["N", 0.66, -2.61, 1.79], ["Al", 0.18, 2.09, 2.56], ["Al", 2.85, 0.46, 1.64]], "0": [["N", 0.7, -1.66, -1.01], ["N", -2.11, -0.01, -0.01], ["N", 0.6, -0.13, 2.02], ["N", 0.52, 1.69, -1.17], ["N", 2.96, 0.04, -0.01], ["Al", 2.4, 1.56, -0.96], ["Al", -2.44, 1.56, -0.93], ["Al", 0.0, -3.04, -0.04], ["Al", -2.49, 0.03, 1.79], ["B", -0.03, -1.5, 2.68], ["Al", 2.49, 0.0, 1.8], ["Al", -0.01, -1.54, -2.68], ["Al", 0.0, 1.55, 2.68], ["B", -0.05, 1.59, -2.68], ["Al", 2.55, -1.53, -0.93], ["Al", -2.56, -1.53, -0.95]], "-1": [["N", 0.65, -1.71, -1.04], ["N", -2.13, -0.11, -0.07], ["N", 0.56, -0.35, 2.04], ["N", 0.5, 1.61, -1.35], ["Al", 0.01, 1.44, 2.53], ["Al", 2.35, 1.46, -1.0], ["N", 2.95, -0.07, -0.07], ["Al", -0.01, 2.96, -0.06], ["Al", 2.43, -0.1, 1.74], ["Al", -2.46, 1.45, -0.99], ["Al", -2.5, -0.08, 1.73], ["B", -0.06, -1.64, 2.65], ["Al", -0.03, -3.12, -0.08], ["Al", 2.51, -1.63, -0.98], ["B", -0.07, 1.5, -2.78], ["Al", -0.04, -1.62, -2.72]], "-2": [["N", 0.62, -1.75, -1.05], ["N", -2.14, -0.18, -0.11], ["N", 0.51, -0.5, 2.04], ["N", 0.46, 1.55, -1.46], ["Al", 0.03, 1.37, 2.41], ["Al", 0.0, 2.83, -0.06], ["Al", 2.29, 1.39, -1.0], ["Al", 2.35, -0.12, 1.69], ["N", 2.95, -0.14, -0.11], ["Al", -2.46, 1.39, -1.03], ["Al", -2.5, -0.15, 1.7], ["Al", 2.48, -1.69, -1.0], ["B", -0.09, -1.74, 2.64], ["Al", -0.05, -3.17, -0.1], ["B", -0.09, 1.44, -2.85], ["Al", -0.06, -1.66, -2.74]]}}}, "notes": {"on all the methods": ["Charges from +4 to −2 were calculated, in a supercell of 96 atoms whose images lie 9.8 Å apart. There, at one mean-value k-point, away from Γ, VASP relaxed 172 defect structures with PBEsol, and then, with r²SCAN, the best at each charge that the defect held. A relaxation stops, often at its first step in the second functional, once it is predicted to gain under 4 meV more in the first or 8 meV in the second (16 after its first step), and that gain is counted. One that runs out of steps may have up to 50 meV left. The size correction (after Kumagai and Oba) uses a static permittivity of 8.9 to 9.6 by axis. Of the structures in PBEsol, 64 began from random distortions on the reported site, at charges of +4, +3, +2, 0, −1 and −2, and 36 of these came to no usable end. Where PBEsol left other forms near the best there, the lowest few were relaxed in r²SCAN too. Last, seven in PBEsol began from the best structure of a nearby charge. That stage found no clearly lower state that is counted. Each of three sites of Al had its own search through the charges. The numbers here are for the site Al5, on which the defect costs least in r²SCAN, to within 0.1 eV, in mid-gap. Of the five sites that Al has, only three were calculated.", "The levels on the other sites are only for information, and are from r²SCAN's energies in the first supercell, counted from HSE06's valence-band top. On Al4 it costs 0.32 eV more in mid-gap, and has (+1/0) at 1.08 eV; (0/−1) at 4.84 eV; (−1/−2) at 4.87 eV. On Al3 it costs 0.57 eV more in mid-gap, and has (+1/0) at 0.90 eV; (0/−2) at 4.91 eV.", "An electron that might trap itself beside it wasn't sought.", "This In has no valence electron left to give once the defect's charge is 0, so at +2 the further holes are on the host's atoms.", "Only the nearest neighbours are listed, so longer bonds may be left out.", "An element's sites are numbered in the order in which the structure lists them.", "Every value leaves out spin–orbit coupling, which in r²SCAN hardly changes the host's gap.", "The host was relaxed with its symmetry kept. On a coarser k-mesh that both codes took, VASP's gap with the supercell's PAW files differs from our DFT code's in HSE06 by −0.005 eV (−0.1%), and in DD-RSH-CAM by −0.019 eV (−0.3%).", "DD-RSH-CAM's share of exact exchange comes from the electronic permittivity in r²SCAN, and wasn't made self-consistent. Fitted to the screening in the random-phase approximation on r²SCAN's bands, its inverse range is 1.45 Å⁻¹.", "The search can still miss a lower structure. In 91 settled defects of a random sample, twelve further random starting structures at each charge that they held lowered the least energy at some Fermi level by over 0.1 eV in 11, in r²SCAN's first supercell. The median of those falls was 0.4 eV (17% of the gap), and the largest 1.9 eV. Counting unstable charges too, 27 of 424 states fell by over 0.1 eV. This record's values include no such further random structures.", "To scale any error here, 0.1 eV is 2% of this crystal's gap in HSE06. The tests and other runs of ours that the methods' notes cite mostly used earlier builds of the programs."], "on r²SCAN": ["Aligned by the mean electrostatic potential, HSE06's valence-band top lies 0.65 eV below r²SCAN's, and its conduction-band bottom 0.08 eV above r²SCAN's, whose gap is 4.35 eV with the supercell's settings. Unless it is said below, a deep level stays put while those edges move, so its depth changes by that edge's shift.", "With r²SCAN, VASP also relaxed the states that are stable or nearly so in a larger supercell, of 240 atoms whose images lie 14.4 Å apart, and corrected them likewise. That changed their energies by +0.02 eV at +2, +0.02 eV at +1, +0.01 eV at +1 with the hole trapped, −0.02 eV at +1 with the hole trapped in another way, −0.02 eV at 0, −0.02 eV at −1 and +0.02 eV at −2. The results include those changes, while the structures and the relaxation that follows a capture are the first cell's. Any other charge takes the change of the nearest one that was repeated without a trapped carrier. Counting from the valence-band top, the first cell alone gave (+2/0) at 0.36 eV; (0/−1) at 4.76 eV; (−1/−2) at 4.89 eV.", "The level (+2/0) takes more than one electron at once (negative U), and there the charge +1 lies 0.19 eV higher with its hole self-trapped (and its self-interaction taken out).", "At a charge of 0, it has 4 N at 2.07 to 2.12 Å, where Al had 4 N at 1.85 to 1.93 Å. At a charge of −1, with one unpaired electron and 64% of the atoms' spin on three N and one In, it has 4 N at 2.11 to 2.16 Å, where Al had 4 N at 1.85 to 1.93 Å. At a charge of +2, it has 4 N at 2.01 to 2.08 Å, where Al had 4 N at 1.85 to 1.93 Å, and lies 0.3 Å off the site, and 2 N atoms have moved 1.0 to 1.2 Å off their sites, and two N have formed a bond of 1.62 Å. At a charge of −2, it has 4 N at 2.13 to 2.18 Å, where Al had 4 N at 1.85 to 1.93 Å.", "These energies put the crystal 135 meV per atom above its competing phases of other formulas, so it is taken as level with them, which narrows the chemical potentials' range or fixes them.", "At a charge of −1 the defect can capture a hole from the valence-band top, which frees 4.76 eV. The atoms then move, by 1.9 amu^½ Å in mass-weighted distance, and give 1.16 eV to phonons, so the emission peaks at 3.60 eV. Of that relaxation, 0.22 eV is the correction for the cell's size, mostly for the ions' polarisation beyond it. The motion and its forces are only those within the cell. By the forces that set off that motion, the phonons' mean energy is 78 meV, and so the Huang–Rhys factor is 15. That makes the band 0.71 eV wide at half its height in the cold, and 0.75 eV at 300 K. The two states' parabolas cross 2.8 eV up, which is the classical barrier to capture without light. Any error in HSE06's gap passes into these energies. Stiff modes rule the phonons' mean energy, so the Huang–Rhys factor is a lower bound. In our tests of an earlier version of this method in GaN, emission peaks were 0.15 to 0.9 eV too low, or 4 to 26% of its gap.", "That near the conduction-band bottom, and at so high a charge, (−1/−2) may not lie in the gap at all, given the error of the correction for the cell's size.", "These further numbers aren't settled. A state at a charge of +3 isn't counted, since this method can't put a further, loosely held hole on the same footing as the trapped first one. If it is counted, then by r²SCAN's own states, at +4, +3, +2, +1, 0, −1 and −2, without the trapped one, (+3/+2) lies 0.25 eV above the valence-band top.", "With the Fermi level at the valence-band top, the formation energy is 1.25 eV at a charge of +1. By these runs that charge is never stable.", "N₂ is taken as no richer than at 1000 K and 1 bar, and all else is at 0 K. No growth is in equilibrium with so unstable a crystal. ", "The level (+2/0) lies inside r²SCAN's own valence band, and would leave the gap if it moved with that edge to HSE06's. By this method, the last electron at a charge of −1 and −2 is bound hardly more deeply, if at all, than one that traps itself in the perfect crystal, which gains perhaps 0.32 eV with its self-interaction avoided. So it may belong or pass to the host, and those charges may not be stable. The charge −1 is stable by only 0.08 eV, which is within this method's error, so it may not be stable at all. HSE06 often makes so wide a gap too narrow, by a few tenths of an eV or, in the widest, by over 2 eV, so levels may lie further from one edge or both than is given, and one just inside the true gap may be missed. The edges' error also passes into the formation energies of charged states, and of those with a shallow or localised carrier.", "The chemical potentials rest on energies at 0 K in r²SCAN, by our DFT code, of the elements, the host and any competing phases, each relaxed within its symmetry and searched for lower magnetic states in small cells. Those phases were picked from lists of known and predicted crystals by earlier calculations and learned potentials' estimates, so one may have been missed. Unmeasured cells that seem to be only the host with a little of the guest weren't counted."], "on HSE06": ["Our DFT code then relaxed the perfect cell and eight of the defect's structures in HSE06, on the same lattice. The perfect cell's atoms moved by up to 0.01 Å, which gained 0.01 eV, and the defect's structures were given the same moves beforehand. The valence-band top and the gap of 5.04 eV are HSE06's by our DFT code for the crystal's own cell, whose atoms were relaxed likewise, but on a k-mesh and with its symmetry kept. That narrowed the gap by 0.04 eV.", "At each structure's end our DFT code searched for a lower electronic state, with the net spin free. The atoms were held in that search, so it can miss a state that is lower only once they have moved. For the states that count it found none more than 0.03 eV lower.", "With r²SCAN, VASP also relaxed the states that are stable or nearly so in a larger supercell, of 240 atoms whose images lie 14.4 Å apart, and corrected them likewise. That changed their energies by +0.02 eV at +2, −0.02 eV at +1, −0.02 eV at 0, −0.02 eV at −1 and +0.02 eV at −2. HSE06 wasn't run in that cell, and its energies at those charges are given the same changes. Any other charge takes the change of the nearest one that was repeated without a trapped carrier. Where its own hole is spread and not trapped, that state takes the change of the one without it.", "As the Fermi level rises through the gap, the defect's charge goes from +3 to +2, then 0, then −1, then −2. (+3/+2) lies 0.14 eV above the valence-band top and 4.90 eV below the conduction-band bottom. (+2/0) lies 0.35 eV above the valence-band top and 4.69 eV below the conduction-band bottom. It takes more than one electron at once (negative U), and there the charge +1 lies 0.48 eV higher. (0/−1) lies 4.68 eV above the valence-band top and 0.36 eV below the conduction-band bottom. (−1/−2) lies 4.76 eV above the valence-band top and 0.29 eV below the conduction-band bottom.", "Counting from the valence-band top, the study from r²SCAN's energies, in HSE06's gap of 5.08 eV on r²SCAN's structure, has (+2/0) at 0.34 eV; (0/−1) at 4.76 eV; (−1/−2) at 4.92 eV.", "At a charge of 0, it has 4 N at 2.04 to 2.12 Å, where Al had 4 N at 1.85 to 1.93 Å. At a charge of −1, with one unpaired electron and 65% of the atoms' spin on one In, three N and two Al, it has 4 N at 2.09 to 2.15 Å, where Al had 4 N at 1.85 to 1.93 Å. At a charge of +2, it has 4 N at 2.00 to 2.07 Å, where Al had 4 N at 1.85 to 1.93 Å, and lies 0.3 Å off the site, and 2 N atoms have moved 1.0 to 1.2 Å off their sites, and two N have formed a bond of 1.61 Å. At a charge of −2, it has 4 N at 2.13 to 2.18 Å, where Al had 4 N at 1.85 to 1.93 Å. At a charge of +3, with one unpaired electron and 68% of the atoms' spin on two N, it has 4 N at 1.99 to 2.23 Å, where Al had 4 N at 1.85 to 1.93 Å, and lies 0.5 Å off the site, and 2 N atoms have moved 1.2 Å off their sites, and two N have formed a bond of 1.42 Å.", "At a charge of +4 it can rearrange, but the best such structure that was found misses being stable by 0.50 eV where it comes nearest: it has 3 N at 2.03 to 2.10 Å, where Al had 4 N at 1.85 to 1.93 Å (of which 1 N is now 2.56 Å away), and one N atom has moved 1.5 Å off its site, and two N have formed a bond of 1.26 Å.", "The defect's own relaxation in HSE06 gained 0.08 eV at +4, 0.02 eV at +3, 0.01 eV at +2, 0.02 eV at +1, 0.00 eV at 0, 0.00 eV at −1 and 0.01 eV at −2.", "The following capture's numbers are only for information, and aren't settled, since one of its two states isn't counted as stable. At a charge of +2 the defect can capture an electron from the conduction-band bottom, which frees 4.22 eV. The atoms then move, by 8.2 amu^½ Å in mass-weighted distance, and give 3.64 eV to phonons, so the emission peaks at 0.57 eV. Of that relaxation, 0.18 eV is the correction for the cell's size, mostly for the ions' polarisation beyond it. The motion and its forces are only those within the cell. Any error in HSE06's gap passes into these energies. So this capture's relaxation may include a step from one well to another, which one pair of parabolas doesn't describe, and no phonon energy, Huang–Rhys factor, barrier or width is given. This capture is at the level (+2/+1), 0.83 eV above the valence-band top and 4.22 eV below the conduction-band bottom. That isn't among the levels above, since the state at a charge of +1 misses being stable by 0.48 eV where it comes nearest. In that state, with one unpaired electron and 47% of the atoms' spin on one N, it has 4 N at 2.03 to 2.25 Å, where Al had 4 N at 1.85 to 1.93 Å.", "That near the valence-band top, and at so high a charge, (+3/+2) may not lie in the gap at all, given the error of the correction for the cell's size. That near the conduction-band bottom, and at so high a charge, (−1/−2) may not lie in the gap at all, given the error of the correction for the cell's size.", "The charge −1 is stable by only 0.04 eV, which is within this method's error, so it may not be stable at all. In the study in r²SCAN, the last electron at a charge of −1 and −2 is bound hardly more deeply, if at all, than one that traps itself in the perfect crystal, which gains perhaps 0.32 eV with its self-interaction avoided. So it may belong or pass to the host, and those charges may not be stable. HSE06 often makes so wide a gap too narrow, by a few tenths of an eV or, in the widest, by over 2 eV, so levels may lie further from one edge or both than is given, and one just inside the true gap may be missed.", "The search can miss holes that are trapped on separate anions, and the hybrid was given a further start for them only where its notes say so, on one choice of atoms. So a state with several holes may lie lower than any here, by some tenths of an eV or more, which would move or add levels on the valence band's side."], "on DD-RSH-CAM": ["Our DFT code then relaxed the perfect cell and eight of the defect's structures in DD-RSH-CAM, on the same lattice. The perfect cell's atoms hardly moved. The valence-band top and the gap of 5.89 eV are DD-RSH-CAM's by our DFT code for the crystal's own cell, whose atoms were relaxed likewise, but on a k-mesh and with its symmetry kept. That hardly changed the gap. DD-RSH-CAM's share of exact exchange falls from 100% at short range to 23% at long range, which is the inverse of the crystal's electronic permittivity, and is half way between at 0.3 Å.", "At each structure's end our DFT code searched for a lower electronic state, with the net spin free. The atoms were held in that search, so it can miss a state that is lower only once they have moved. For the states that count it found none more than 0.03 eV lower.", "With r²SCAN, VASP also relaxed the states that are stable or nearly so in a larger supercell, of 240 atoms whose images lie 14.4 Å apart, and corrected them likewise. That changed their energies by +0.02 eV at +2, −0.02 eV at +1, −0.02 eV at 0, −0.02 eV at −1 and +0.02 eV at −2. DD-RSH-CAM wasn't run in that cell, and its energies at those charges are given the same changes. Any other charge takes the change of the nearest one that was repeated without a trapped carrier. Where its own hole is spread and not trapped, that state takes the change of the one without it.", "As the Fermi level rises through the gap, the defect's charge goes from +4 to +3, then +2, then 0, then −1, then −2. (+4/+3) lies 0.12 eV above the valence-band top and 5.78 eV below the conduction-band bottom. (+3/+2) lies 0.75 eV above the valence-band top and 5.15 eV below the conduction-band bottom. (+2/0) lies 1.00 eV above the valence-band top and 4.89 eV below the conduction-band bottom. It takes more than one electron at once (negative U), and there the charge +1 lies 0.57 eV higher. (0/−1) lies 5.26 eV above the valence-band top and 0.64 eV below the conduction-band bottom. (−1/−2) lies 5.36 eV above the valence-band top and 0.53 eV below the conduction-band bottom.", "Counting from the valence-band top, the study from r²SCAN's energies, in HSE06's gap of 5.1 eV, has (+2/0) at 0.34 eV; (0/−1) at 4.76 eV; (−1/−2) at 4.92 eV. That puts (+2/0) 4.75 eV, (0/−1) 0.32 eV and (−1/−2) 0.16 eV below HSE06's conduction-band bottom.", "At a charge of 0, it has 4 N at 2.06 to 2.12 Å, where Al had 4 N at 1.85 to 1.93 Å. At a charge of −1, with one unpaired electron and 66% of the atoms' spin on one In, three N and two Al, it has 4 N at 2.10 to 2.16 Å, where Al had 4 N at 1.85 to 1.93 Å. At a charge of +2, it has 4 N at 2.00 to 2.07 Å, where Al had 4 N at 1.85 to 1.93 Å, and lies 0.3 Å off the site, and 2 N atoms have moved 1.0 to 1.2 Å off their sites, and two N have formed a bond of 1.61 Å. At a charge of −2, it has 4 N at 2.14 to 2.18 Å, where Al had 4 N at 1.85 to 1.93 Å. At a charge of +3, with one unpaired electron and 72% of the atoms' spin on two N, it has 4 N at 2.00 to 2.25 Å, where Al had 4 N at 1.85 to 1.93 Å, and lies 0.5 Å off the site, and 2 N atoms have moved 1.2 Å off their sites, and two N have formed a bond of 1.42 Å.", "The defect's own relaxation in DD-RSH-CAM gained 0.18 eV at +4, 0.03 eV at +3, 0.03 eV at +2, 0.07 eV at +1, 0.01 eV at 0, 0.01 eV at −1 and 0.01 eV at −2.", "At a charge of +3 the defect can capture an electron from the conduction-band bottom, which frees 5.15 eV. The atoms then move, by 2.6 amu^½ Å in mass-weighted distance, and give 1.10 eV to phonons, so the emission peaks at 4.05 eV. Of that relaxation, 0.26 eV is the correction for the cell's size, mostly for the ions' polarisation beyond it. The motion and its forces are only those within the cell. By the forces that set off that motion, the phonons' mean energy is 88 meV, and so the Huang–Rhys factor is 12. That makes the band 0.73 eV wide at half its height in the cold, and 0.76 eV at 300 K. The two states' parabolas cross 3.7 eV up, which is the classical barrier to capture without light. Any error in DD-RSH-CAM's gap passes into these energies. Stiff modes rule the phonons' mean energy, so the Huang–Rhys factor is a lower bound. This hybrid's light, as it's calculated here, wasn't checked against measurement.", "That near the valence-band top, and at so high a charge, (+4/+3) may not lie in the gap at all, given the error of the correction for the cell's size.", "The charge −1 is stable by only 0.05 eV, which is within this method's error, so it may not be stable at all. In the study in r²SCAN, the last electron at a charge of −1 and −2 is bound hardly more deeply, if at all, than one that traps itself in the perfect crystal, which gains perhaps 0.32 eV with its self-interaction avoided. So it may belong or pass to the host, and those charges may not be stable.", "The search can miss holes that are trapped on separate anions, and the hybrid was given a further start for them only where its notes say so, on one choice of atoms. So a state with several holes may lie lower than any here, by some tenths of an eV or more, which would move or add levels on the valence band's side."]}, "run_times": ["HSE06 single point, with a search for lower states, in our DFT code, 2 runs (96 atoms): 156 to 1,266 s each on 8 vCPUs (AMD EPYC, Intel Xeon).", "HSE06 relaxation, with a search for lower states, in our DFT code, 9 runs (96 atoms): 151 to 1,273 s each on 8 vCPUs (AMD EPYC, Intel Xeon).", "HSE06 band edges of the host in our DFT code (16 atoms): 18 s on 16 vCPUs (AMD EPYC).", "HSE06 relaxation of the host's own cell in our DFT code (16 atoms): 50 s on 8 vCPUs (AMD EPYC).", "HSE06 band edges of the host in our DFT code (16 atoms): 128 s on 8 vCPUs (Intel Xeon).", "DD-RSH-CAM single point, with a search for lower states, in our DFT code, 2 runs (96 atoms): 158 to 243 s each on 8 vCPUs (AMD EPYC, Intel Xeon).", "DD-RSH-CAM relaxation, with a search for lower states, in our DFT code, 9 runs (96 atoms): 151 to 3,145 s each on 8 vCPUs (AMD EPYC, Intel Xeon).", "DD-RSH-CAM band edges of the host in our DFT code (16 atoms): 27 s on 16 vCPUs (AMD EPYC).", "DD-RSH-CAM relaxation of the host's own cell in our DFT code (16 atoms): 93 s on 8 vCPUs (AMD EPYC).", "DD-RSH-CAM band edges of the host in our DFT code (16 atoms): 83 s on 8 vCPUs (AMD EPYC).", "HSE06 single point of a reference in our DFT code, 2 runs (1 atoms): 12 to 24 s each on 8 vCPUs (AMD EPYC).", "r²SCAN single point, with a search for lower states, in our DFT code, 5 runs (96 atoms): 30 to 128 s each on 8 vCPUs (AMD EPYC, Intel Xeon).", "r²SCAN single point of a reference in our DFT code, 2 runs (1 atoms): 3 to 5 s each on 8 vCPUs (AMD EPYC).", "G₀W₀ of the host in our DFT code (16 atoms): 20 s on 16 vCPUs (AMD EPYC).", "G₀W₀ of a doped supercell in our DFT code, 2 runs (96 atoms): 62 to 91 s each on 16 vCPUs (AMD EPYC)."]}